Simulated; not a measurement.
{"formula": "C7H5CuN3O2", "space_group": "Pnma", "property": "electric field gradients and quadrupole couplings", "method": {"name": "r²SCAN+rVV10", "program": "dft", "known_error": "In our tests on 74 crystals, none a known magnet or with a U, 83 quadrupole couplings lay typically 10% from the measured ones, but small ones can be far off, and in four salts with nearly degenerate d orbitals Fe's Mössbauer splittings were mostly 1.6 to 3 times too large."}, "notes": ["The gradients are for atoms at rest. Vzz is the tensor's principal value of largest size. A coupling is the size of eQVzz/h, for the isotope's tabulated quadrupole moment Q (Stone, IAEA, INDC(NDS)-0833, 2021). A site's number counts its element's sites in the structure's order.", "The gradients are those of the magnetic state, whose order, uneven filling of the orbitals or slight distortion can give a site a gradient or an asymmetry that the structure's symmetry forbids. Where it makes a site's atoms differ, the largest is given. An NQR line leaves out the hyperfine field of that order, which would split it.", "Our tests had no ²H, and no ¹⁴N in a molecule. Where water or a CH₃, NH₃ or NH₄ group turns, a measured coupling is an average, and can be far smaller.", "The remaining notes are on the crystal's structure and ground state.", "r²SCAN makes azides too stable beside N₂. So an azide can seem stable though the real one would release energy by giving off N₂.", "Without a U, the gap in r²SCAN+rVV10 of a compound with moments on an open d shell can be several times too narrow.", "r²SCAN+rVV10 can choose the wrong magnetic order, or give one to a crystal that really has none."], "caution": "Some of these results are doubtful; see the notes after them.", "structure": {"cell": {"a": 6.586, "b": 7.018, "c": 16.054}, "sites": [["Cu", "4a", 0, 0, 0], ["C", "4c", 0.0288, 0.25, 0.3944], ["C", "4c", 0.3249, 0.25, 0.0651], ["C", "4c", 0.4022, 0.25, 0.3129], ["C", "8d", 0.1222, 0.0779, 0.3736], ["C", "8d", 0.1917, 0.5781, 0.8328], ["O", "8d", 0.2471, 0.0889, 0.0505], ["N", "4c", 0.2544, 0.25, 0.6759], ["N", "4c", 0.3447, 0.25, 0.6152], ["N", "4c", 0.4465, 0.25, 0.5523], ["H", "4c", 0.5474, 0.25, 0.2813], ["H", "8d", 0.0467, 0.5547, 0.3884], ["H", "8d", 0.1229, 0.055, 0.8137]], "relaxed_in": "r²SCAN+rVV10", "starting_structure": "a measured one from the Crystallography Open Database"}, "values": {"sites": {"Cu": {"Vzz_1e21_V_per_m2": -7.08, "asymmetry": 0.37, "Vzz_axis": "at 85° to its shortest bond (to O)", "isotope": "63Cu", "quadrupole_coupling_size_MHz": 37.7, "highest_NQR_line_MHz": 19.3}, "C1": {"Vzz_1e21_V_per_m2": 2.1, "asymmetry": 0.77}, "C2": {"Vzz_1e21_V_per_m2": 3.56, "asymmetry": 0.59}, "C3": {"Vzz_1e21_V_per_m2": 3.59, "asymmetry": 0.03}, "C4": {"Vzz_1e21_V_per_m2": 3.54, "asymmetry": 0.09}, "C5": {"Vzz_1e21_V_per_m2": 3.04, "asymmetry": 0.06}, "O": {"Vzz_1e21_V_per_m2": 11.1, "asymmetry": 0.97, "isotope": "17O", "quadrupole_coupling_size_MHz": 6.85, "highest_NQR_line_MHz": 1.82}, "N1": {"Vzz_1e21_V_per_m2": 3.21, "asymmetry": 0.65, "isotope": "14N", "quadrupole_coupling_size_MHz": 1.59, "highest_NQR_line_MHz": 1.45}, "N2": {"Vzz_1e21_V_per_m2": -0.66, "asymmetry": 0.15, "isotope": "14N", "quadrupole_coupling_size_MHz": 0.326, "highest_NQR_line_MHz": 0.257}, "N3": {"Vzz_1e21_V_per_m2": 7.55, "asymmetry": 0.51, "isotope": "14N", "quadrupole_coupling_size_MHz": 3.73, "highest_NQR_line_MHz": 3.27}, "H1": {"Vzz_1e21_V_per_m2": 2.86, "asymmetry": 0.04, "isotope": "2H", "quadrupole_coupling_size_MHz": 0.197, "highest_NQR_line_MHz": 0.15}, "H2": {"Vzz_1e21_V_per_m2": 2.9, "asymmetry": 0.04, "isotope": "2H", "quadrupole_coupling_size_MHz": 0.2, "highest_NQR_line_MHz": 0.152}, "H3": {"Vzz_1e21_V_per_m2": 2.9, "asymmetry": 0.05, "isotope": "2H", "quadrupole_coupling_size_MHz": 0.2, "highest_NQR_line_MHz": 0.153}}}, "ground_state": {"method": "r²SCAN+rVV10", "program": "dft", "energy_above_hull_meV_per_atom": 318, "magnetic_order": "ferromagnetic", "kind_of_order_is_decided_in_this_method": false}, "notes_on_the_results": {"notes": ["By Löwdin's projections, Cu's d orbitals hold 9.31 electrons, and dxy + dx²−y² − (dxz + dyz)/2 − dz² is −0.55, with z along the axis of Vzz. These counts move charge from anions to cations, so they compare only between sites with like neighbours, and to about 0.03 electron. A positive imbalance makes Vzz more positive, but uneven p orbitals, which aren't counted, often outweigh it.", "Where the asymmetry is near 1, Vzz's sign and axis say little.", "The remaining notes are on the crystal's structure and ground state.", "Its volume ends 8% smaller than in the measured structure from which it began. The calculation leaves out thermal and zero-point expansion.", "The magnetic order is undecided, since the lowest states are too close to rank with confidence."]}, "run_times": {"this_property": ["r²SCAN+rVV10 single point with electric field gradients (72 atoms, 60 k-points, spin-polarised): 71 s on 16 vCPUs (AMD EPYC).", "r²SCAN+rVV10 single point (72 atoms, 60 k-points, spin-polarised): 1.7 min on 16 vCPUs (AMD EPYC).", "Together these used 46 vCPU-minutes."]}}